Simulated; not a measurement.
{"formula": "LiEu2IrO6", "space_group": "P2_1/c", "property": "orbital make-up of the electronic states", "method": {"name": "r²SCAN, with Löwdin's projections of the states", "program": "our DFT code", "known_error": "In our tests on 61 crystals, our DFT code and VASP agreed within 0.05 eV on a centre and 1 point on a share nine times in ten, but another choice of orbitals often changes a share by 10 to 60% of itself, and typically moves a centre by 0.1 eV, or by 0.3 for an early metal's d and 0.7 for a metal's p."}, "notes": ["Our DFT code projects the states on free atoms' orbitals, made orthogonal by Löwdin's method, and our own script averages over energy, so counts and shares are approximate.", "A shell's centre is the mean energy of the middle 80% of its filled states, over all its element's atoms, and its marks are the means around their 10% and 90% points. Its count includes its share of the bonds, so a formally empty shell has one too.", "What a shell has below the lowest energy that is counted, as in the 2s bands of N, O and F, is left out, so its count can be short.", "Energies are from the Fermi level, and states are counted down to −12 eV. A shell may have gaps between its marks, so its centre is a mean and needn't be a level. Weight in a distant band can pull a mark far out, and the centre too.", "Densities of states are of both spins, and are converged to about 5%, except beside narrow peaks and in dips. Those at the Fermi level are averaged over about 0.1 eV, so beside a steep edge they take in its tail.", "The rest of the states lies in shells that aren't named, such as most elements' outer s, or in no orbital, as between the atoms. Most metals' empty p shells aren't projected on, so their neighbours' counts and shares take in part of that weight.", "The d shell of Eu is wide enough to take in part of the neighbours' states, so its weight in the filled states and at the Fermi level can be too high.", "These states are calculated without spin–orbit coupling, which would split Eu 4f and Ir 5d.", "The remaining notes are on the crystal's structure and ground state.", "r²SCAN can make the volume of a compound of divalent Eu 5% too small. It also binds trivalent Eu too weakly, by about 0.6 eV for each Eu atom beyond its usual error, in our test against measurement.", "The magnetic orders were compared without spin–orbit coupling, which is strong on Ir, and can change which is lowest.", "r²SCAN can give a metal moments that are too large, or that the real one lacks, and can choose the wrong order."], "caution": "The crystal's structure or ground state is in some doubt; see the notes after the results.", "structure": {"cell": {"a": 5.421, "b": 5.679, "c": 9.337, "beta": 125}, "sites": [["Li", "2a", 0, 0, 0], ["Eu", "4e", 0.2361, 0.0618, 0.748], ["Ir", "2d", 0.5, 0, 0.5], ["O", "4e", 0.1583, 0.1848, 0.4557], ["O", "4e", 0.2704, 0.7095, 0.4518], ["O", "4e", 0.3463, 0.0263, 0.2557]], "relaxed_in": "r²SCAN", "starting_structure": "a measured one from the Crystallography Open Database"}, "values": {"filled_shells": {"Eu 5d": {"electrons_per_atom": 1.1, "centre_eV": -4.07, "lower_mark_eV": -6.6, "upper_mark_eV": -1.7}, "Eu 4f": {"electrons_per_atom": 6.4, "centre_eV": -0.9, "lower_mark_eV": -1.7, "upper_mark_eV": -0.4}, "Ir 5d": {"electrons_per_atom": 6.2, "centre_eV": -5.17, "lower_mark_eV": -6.9, "upper_mark_eV": -0.8}, "O 2p": {"electrons_per_atom": 4.8, "centre_eV": -3.53, "lower_mark_eV": -6.4, "upper_mark_eV": -1.6}}, "states_at_the_fermi_level_per_eV_per_atom": 0.68, "mean_states_per_eV_per_atom_in_ranges_from_the_fermi_level": {"−1.5 to 0 eV": 1.07, "−0.3 to 0 eV": 0.34, "0 to 0.3 eV": 0.59, "0 to 1.5 eV": 0.27}, "shares_at_the_fermi_level_percent": {"Eu 4f": 74, "O 2p": 12, "Ir 5d": 11, "Eu 5d": 2, "the rest": 1}, "states_at_the_fermi_level_per_eV_per_atom_of_its_element": {"Eu 5d": 0.053, "Eu 4f": 2.52, "Ir 5d": 0.74, "O 2p": 0.14}}, "ground_state": {"method": "r²SCAN", "program": "our DFT code", "energy_above_hull_meV_per_atom": 0, "magnetic_order": "ferrimagnetic"}, "notes_on_the_results": {"notes": ["Within 1.5 eV of the Fermi level the density of states, per eV and atom and averaged over about 0.1 eV, is highest (2.27) at −0.65 eV. It stays above half of that from −0.83 to −0.48 eV. Within 1.5 eV of the Fermi level it is lowest (0.000) at the upper end of that range.", "The remaining notes are on the crystal's structure and ground state.", "Its Eu has a moment of about 6 μB, which marks it as trivalent, or nearly so. The real trivalent ion has no moment in its ground state, since its orbital moment, which is left out here, cancels its spin. r²SCAN also puts its one empty majority-spin 4f level at or just above the Fermi level, which closes any real gap or makes it far too narrow.", "r²SCAN puts europium's filled 4f states too high, which often closes a gap, and then makes its magnetic order unreliable. In that functional the crystal's electrons nearly fill whole bands, so the real one may well be a semiconductor."]}, "run_times": {"this_property": ["Our DFT code, r²SCAN single point with density of states (20 atoms, 210 k-points, 1,296-point k-mesh for the density of states, spin-polarised): 3.1 min on 16 vCPUs (AMD EPYC)."]}}